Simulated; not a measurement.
{"formula": "W0.75Au0.25", "space_group": "Im-3m", "property": "random alloy", "of": {"alloy": "W1-xAux", "x": 0.25}, "method": {"name": "r²SCAN on a special quasirandom cell of 60 atoms, at 0 K and without the entropy of mixing", "program": "The DFT code, and icet 4.0 for the arrangement", "known_error": "In our tests on six alloys of two metals, the mixing energy missed the measured or fitted one by 17 meV per atom on average, and by 48 in Cu–Au."}, "notes": ["Neither end member was found to have moments, and the cell was calculated without spin.", "The distances are means over each shared site's 8 nearest atoms.", "Our list of phases has no other structure of this formula, so none was compared."], "structure": {"cell": {"a": 3.193}, "sites": [[{"W": 0.75, "Au": 0.25}, "2a", 0, 0, 0]], "relaxed_in": "r²SCAN", "starting_structure": "one between the relaxed W and Au, both begun in the structure of W, which is a measured one from the Crystallography Open Database"}, "values": {"mixing_energy_meV_per_atom": 344.1, "interaction_parameter_eV_per_shared_site": 1.835, "formation_energy_eV_per_atom": 0.348, "density_g_per_cm3": 19.1, "volume_Å3_per_atom": 16.27, "volume_above_vegards_law_percent": -0.3, "mean_nearest_neighbour_distances_Å": {"W–W": 2.73, "W–Au": 2.81, "Au–Au": 2.81}}, "ground_state": {"method": "r²SCAN", "program": "dft", "energy_above_hull_meV_per_atom": 348}, "notes_on_the_results": {"notes": ["Among measured and predicted phases the hull is of W in its lowest form and Au in its lowest form, and lies 4 meV per atom below the end members in this structure, from which the mixing energy is taken.", "The mixing energy takes the end members on their usual meshes, and would be 343.2 meV per atom with them on the cell's own k-points. In our tests on small cells of metals, the k-points left errors of up to 4 meV per atom in the mixing energy.", "The structure is the supercell's average, in W's symmetry, and the atoms lie up to 0.21 Å from its sites. A learned potential took the relaxation's first steps, and DFT finished it.", "The formation energy is relative to fcc Au and bcc W."]}, "run_times": {"this_property": ["r²SCAN single point, 9 runs (1 atom): from 1 s (9×9×9 k-mesh, spin-polarised) to 43 s (6,000 k-points) on 4 vCPUs, summing to 72 s.", "r²SCAN single point (60 atoms, 100 k-points): 13 min on 16 vCPUs (AMD EPYC).", "r²SCAN relaxation, 6 runs (1 atom): from 3 s (13×13×13 k-mesh, 4 steps) to 20 s (24×24×24 k-mesh, 4 steps) on 4 vCPUs, summing to 51 s.", "r²SCAN relaxation (60 atoms, 48 k-points, 4 steps): 18 min on 16 vCPUs (AMD EPYC).", "r²SCAN single point with band energies, 2 runs (1 atom, 14×14×14 k-mesh): 2 s (bands at 413 k-points) and 2 s (bands at 376 k-points) on 4 vCPUs (AMD EPYC).", "r²SCAN single point with density of states (1 atom, 21×21×21 k-mesh): 2 s on 4 vCPUs (Intel Xeon 6975P-C).", "r²SCAN+SOC single point with density of states (1 atom, 21×21×21 k-mesh): 7 s on 4 vCPUs (AMD EPYC 9R45).", "The learned potential PET-MAD, first guess at the structure, which DFT may not use (1 atom): 11 s on 4 vCPUs (AMD EPYC).", "The learned potential PET-MAD, relaxations of the shaken end members, with the choice of their supercell (60 atoms): 39 s on 4 vCPUs (AMD EPYC).", "icet and the learned potential PET-MAD, search for a special quasirandom structure, and its relaxation to start DFT from (60 atoms): 50 s on 4 vCPUs (AMD EPYC).", "r²SCAN relaxation, unconverged (60 atoms, 48 k-points, 6 steps): 43 min on 16 vCPUs (AMD EPYC).", "Together these used 20 vCPU-hours.", "Of these, the runs added for a random alloy's supercell used 20 vCPU-hours.", "Its runs, timed or not, include those on its pure end members."]}}